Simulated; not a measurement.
{"title": "Si₃H₈(g) → Si₃H₇* + H*, at two bonded surface atoms (bare Si and bare Si) on otherwise H-covered Si(110)", "sort": "dissociative adsorption", "process": "epitaxy on Si from the vapour, or its doping, pretreatment or contamination", "equation": "Si₃H₈(g) → Si₃H₇* + H*", "surface": "H-covered Si(110): unreconstructed. Each dangling bond bears H, except at the reacting site. The site is two bonded surface atoms (Si and Si), which are bare. What it costs to uncover a site isn't counted. In the equation, * marks a group on the surface.", "molecules": ["trisilane"], "series": [{"series": "dissociative adsorption, as the reaction changes (crystal: Si; face: (110); cover of the other sites: H; at two bonded surface atoms (bare Si and bare Si))", "what_changes": "the reaction", "here": "Si₃H₈(g) → Si₃H₇* + H*"}, {"series": "dissociative adsorption, as the face changes (reaction: Si₃H₈(g) → Si₃H₇* + H*; crystal: Si; cover of the other sites: H)", "what_changes": "the face", "here": "(110), at two bonded surface atoms (bare Si and bare Si)"}, {"series": "dissociative adsorption, as the crystal changes (reaction: Si₃H₈(g) → Si₃H₇* + H*; face: (110); cover of the other sites: H; site: two bonded surface atoms)", "what_changes": "the crystal", "here": "Si, at two bonded surface atoms (bare Si and bare Si)"}], "method": {"slab": "The slab has 5 atomic layers, and was built at the bulk's r²SCAN+rVV10 lattice constants. Its lowest layer is held, as is the underside's ending of H. The top's reconstruction and cover were chosen, and weren't tested against others. For this record DFT relaxed all but the 24 held atoms of the slab's 82 (Si₆₀H₂₂), in a periodic cell of 11.53 by 10.87 Å at 90° (1.25 nm²) that is 27.5 Å high. Any DFT that went into making the slab beforehand, as for its lattice constants, was done in our DFT code, another plane-wave PAW code.", "dft": "Plane-wave PAW DFT in VASP 6.6.1, with a cutoff of 500 eV, a 2×2 mesh of k-points shifted from Γ by 0.5 and 0.5 of a step, Gaussian smearing of 0.02 eV and a dipole correction. Each gas is one molecule in a box, at the same cutoff. The PAW datasets are VASP's H_GW and Si, whose projectors are applied in real space on slabs. Structures were converged on r²SCAN+rVV10's own forces, to 0.03 eV/Å unless a doubt says otherwise, by our optimiser, in which a learned potential only chooses the next point. Each energy is then a single point from a fresh start, with its total moment held at a whole number. Where a closed shell on a slab had orbitals that polarise easily, or a narrow gap, a start with opposed moments was tried too, and a triplet if that won, if the gap was narrow or, in r²SCAN+rVV10, if one atom had filled and empty levels close together. A molecule with a small gap was tried at other total moments. Other methods began from r²SCAN+rVV10's moments, and on a slab kept an open shell's total. The lowest state is given, and that search can miss a lower one. The values in HSE06-D3(BJ), rev-vdW-DF2 and RPBE are such single points on r²SCAN+rVV10's structures, and not those methods' own minima or saddles. RPBE has no dispersion term, so can put a state that dispersion binds, as it does a large adsorbed molecule, far too high. Short launches in RPBE start each run, seed its spins, and print the charges of r²SCAN+rVV10's orbitals, which they then hold still. Their energies and forces, of which VASP can warn, aren't used.", "search": "Paths were searched with the potential PET-MAD (PET-MAD-S 1.6, learned from r²SCAN without spin), with D3(BJ) added. From 2 choices of reacting atoms it relaxed 112 poses with the bonds half made, tried to climb from 22 of them to saddles, and drove the bonds from 10 other starts, and found 8 paths, repeats included. 3 of the lowest paths were then tried in DFT. The record gives one that runs downhill from the gas if there is one, and otherwise the lowest, preferring those without side reactions. Each saddle has a negative curvature in DFT, and was followed down on both sides. A lower path, or another reaction altogether, may exist. Any barrier between the gas and the path's start wasn't searched for in DFT.", "clusters": "A value “on a cluster” is the slab's in HSE06-D3(BJ), plus the named method's less HSE06-D3(BJ)'s on H20Si9, which is cut from each structure around the reacting atoms, with H on its 10 cut bonds. A gas is its own cluster. Those runs are PySCF's, all-electron and scalar-relativistic (X2C), with density fitting and no counterpoise correction. The functionals are in x2c-TZVPPall with added diffuse functions, and the VV10 and rVV10 terms are evaluated on densities that were converged without them. CCSD(T) is on restricted Hartree–Fock orbitals in x2c-TZVPPall, with a frozen core, and without the empty natural orbitals that MP2 and HSE06 hardly fill. MP2 adds those orbitals and the step to x2c-QZVPPall with diffuse functions, without extrapolating. Whatever the cluster leaves out, such as most of a molecule's binding by dispersion, stays the hybrid's. As a test of the cut, the change from r²SCAN+rVV10 to HSE06-D3(BJ) in the barrier differs by 0.01 eV between cluster and slab, or 3% of that value. In six other cases, ωB97M-V's values on a cluster lay a mean 0.07 eV (6%) from its values on the whole slab in our DFT code, mostly binding more, and 0.19 eV (25%) for one adsorption.", "zero_point_terms": "They are harmonic, from the vibrations of 19 atoms at and around the reacting bonds, with all the others held. Each is for r²SCAN+rVV10's own states, and needn't suit a method whose value is between others. DFT's are from central differences of 0.03 Å, which soften the turning of an X–H, so that a free H₂'s or HF's reads up to about 200i cm⁻¹. "}, "known_errors": ["This sort of step missed our check against measurements. Against 3 measured activation energies of hydrides' and HCl's sticking on Si(001) and Ge(001), with zero-point terms added and the lowest of our mechanisms for each, r²SCAN+rVV10 was off by 0.33 eV on average (98% of their mean size), and too low in each. On the same structures the error was 0.26 eV (77%) in HSE06-D3(BJ), 0.21 eV (62%) in rev-vdW-DF2, 0.19 eV (57%) in RPBE. An apparent activation energy of sticking is only a rough measure of the saddle's energy from the gas. These checks, and any counts of repeated searches, are from calculations in our DFT code, another code. On our DFT code's structures for 81 cases, VASP's barriers and energies differed from that code's by a mean 0.016 eV in r²SCAN+rVV10 (1.4% of their mean size), by 0.009 eV or less in HSE06-D3(BJ) and RPBE (under 1%), and by 0.031 eV in rev-vdW-DF2 (3%). In the 38 quickest of 64 cases that were repeated whole, r²SCAN+rVV10's values differed by a median 0.013 eV (1%). But three of those searches ended with another path or site, and had values up to fourfold, or 1.5 eV, apart.", "In 94 random steps of this kind, a second search with two to four times the tries found a path more than 0.1 eV lower, or one with no barrier, in 6, where barriers averaged 1.0 eV. Six slower ones hadn't ended, and neither search can find a mechanism that wasn't among its routes.", "In our DFT code, a finer k-mesh moved barriers and reaction energies by under 0.01 eV on average (under 1%), and by 0.17 eV at most.", "Energies are electronic ones, extrapolated to no smearing, with no zero-point, thermal or entropy terms and no spin–orbit coupling. They hold for this slab and coverage, and the slab's size wasn't varied for this case."], "reacting_bonds": {"site_and_mechanism": "Si₃H₇ goes to a surface Si atom and H to the other", "bonds_to_form": ["Si84–Si2", "H85–Si5"], "bonds_to_break": ["Si84–H85"]}, "outcome": "One saddle was found on the path.", "values": [{"quantity": "barrier", "definition": "The energy of the saddle less that of the adsorbed complex. The path itself starts 0.10 eV above the latter, and no barrier between those two was calculated.", "eV": {"r²SCAN+rVV10": 0.4, "CCSD(T) on a cluster": 0.51, "HSE06-D3(BJ)": 0.43, "rev-vdW-DF2": 0.45, "RPBE": 0.36, "ωB97M-V on a cluster": 0.54}, "agreement": "The slab's 3 methods with dispersion span 0.05 eV, or 12% of r²SCAN+rVV10's value.", "zero_point_term_to_add_eV": {"r²SCAN+rVV10": -0.01}}, {"quantity": "saddle's energy from the gas", "definition": "The energy of the saddle less that of the reactants apart. It's negative where the saddle lies below the gas's level.", "eV": {"r²SCAN+rVV10": -0.24, "CCSD(T) on a cluster": -0.14, "HSE06-D3(BJ)": -0.41, "rev-vdW-DF2": -0.22, "RPBE": 0.6, "ωB97M-V on a cluster": -0.18}, "agreement": "The slab's 3 methods with dispersion agree on the sign, and span 0.19 eV, or 79% of r²SCAN+rVV10's value. RPBE, without dispersion, has the opposite sign to r²SCAN+rVV10.", "zero_point_term_to_add_eV": {"r²SCAN+rVV10": 0.02}}, {"quantity": "reverse barrier", "definition": "The energy of the saddle less that of the path's end.", "eV": {"r²SCAN+rVV10": 2.28, "CCSD(T) on a cluster": 2.45, "HSE06-D3(BJ)": 2.27, "rev-vdW-DF2": 2.12, "RPBE": 2.07, "ωB97M-V on a cluster": 2.38}, "agreement": "The slab's 3 methods with dispersion span 0.16 eV, or 7% of r²SCAN+rVV10's value.", "zero_point_term_to_add_eV": {"r²SCAN+rVV10": -0.04}}, {"quantity": "largest rise", "definition": "Each method's own largest rise from one state to a later one, between the reactants and the products, among the states that it calculated. In r²SCAN+rVV10 it's from the adsorbed complex to the saddle.", "eV": {"r²SCAN+rVV10": 0.4, "CCSD(T) on a cluster": 0.51, "HSE06-D3(BJ)": 0.43, "rev-vdW-DF2": 0.45, "RPBE": 0.6, "ωB97M-V on a cluster": 0.54}, "agreement": "The slab's 3 methods with dispersion span 0.05 eV, or 12% of r²SCAN+rVV10's value.", "zero_point_term_to_add_eV": {"r²SCAN+rVV10": -0.01}}, {"quantity": "adsorption energy", "definition": "The energy of the adsorbed complex less that of the reactants apart. It's negative where the gas binds, before it reacts. Only places near the reacting sites were searched.", "eV": {"r²SCAN+rVV10": -0.64, "CCSD(T) on a cluster": -0.66, "HSE06-D3(BJ)": -0.83, "rev-vdW-DF2": -0.67, "RPBE": 0.24, "ωB97M-V on a cluster": -0.72}, "agreement": "The slab's 3 methods with dispersion agree on the sign, and span 0.19 eV, or 30% of r²SCAN+rVV10's value. RPBE, without dispersion, has the opposite sign to r²SCAN+rVV10.", "zero_point_term_to_add_eV": {"r²SCAN+rVV10": 0.02}}, {"quantity": "reaction energy", "definition": "The energy of the path's end less that of the reactants apart. It's negative where the step releases energy. The product is the minimum in which this path ends, and may not be the lowest.", "eV": {"r²SCAN+rVV10": -2.52, "CCSD(T) on a cluster": -2.59, "HSE06-D3(BJ)": -2.68, "rev-vdW-DF2": -2.33, "RPBE": -1.47, "ωB97M-V on a cluster": -2.56}, "agreement": "The slab's 3 methods with dispersion agree on the sign, and span 0.35 eV, or 14% of r²SCAN+rVV10's value. RPBE, without dispersion, has the same sign as r²SCAN+rVV10.", "zero_point_term_to_add_eV": {"r²SCAN+rVV10": 0.05}}, {"quantity": "reaction energy to the lowest product found", "definition": "The same equation's energy, to the lowest product of a separate search over sites and conformers, which a learned potential proposed and DFT relaxed. No path to that product was calculated. This case's series take this value. Its route or site, before it relaxed: Si₃H₇ goes to a surface Si atom and H to the other. In it Si2 is bonded to Si4, Si5, Si84 and Si14; Si5 is bonded to H85, Si3, Si17 and Si2; Si84 is bonded to H86, H87, Si83 and Si2; H85 is bonded to Si5.", "eV": {"r²SCAN+rVV10": -2.59, "HSE06-D3(BJ)": -2.77, "rev-vdW-DF2": -2.41, "RPBE": -1.6}, "agreement": "The slab's 3 methods with dispersion agree on the sign, and span 0.36 eV, or 14% of r²SCAN+rVV10's value. RPBE, without dispersion, has the same sign as r²SCAN+rVV10."}], "rate_constants": {"about": "log₁₀ of rates in s⁻¹ over one saddle at one site, by harmonic transition-state theory. Each takes its method's energies, and r²SCAN+rVV10's quantum vibrations of the atoms that the zero-point terms cover, with those under 50 cm⁻¹ raised to that. The spread is that of the methods with dispersion. It isn't the whole error, since tunnelling, other paths, anharmonic motion and the other atoms' entropy are left out. None is given where a barrier is too low for the theory, or from a molecule that the method binds by under 3kT. They haven't been checked against measurements, and aren't rates of growth or etching.", "tables": [{"of": "From the gas over the saddle. It's for a free site and an ideal gas at 1 Torr, and holds while adsorbed molecules mostly desorb again. None is given where they would mostly fill the site.", "rates": [{"celsius": 400, "log10_per_second": {"r²SCAN+rVV10": 1.3, "CCSD(T) on a cluster": 0.6, "HSE06-D3(BJ)": 2.6, "rev-vdW-DF2": 1.1, "RPBE": -5.0, "ωB97M-V on a cluster": 0.9}, "spread_in_decades": 2.0}, {"celsius": 600, "log10_per_second": {"r²SCAN+rVV10": 1.1, "CCSD(T) on a cluster": 0.5, "HSE06-D3(BJ)": 2.1, "rev-vdW-DF2": 0.9, "RPBE": -3.8, "ωB97M-V on a cluster": 0.7}, "spread_in_decades": 1.6}, {"celsius": 800, "log10_per_second": {"r²SCAN+rVV10": 1.0, "CCSD(T) on a cluster": 0.5, "HSE06-D3(BJ)": 1.8, "rev-vdW-DF2": 0.9, "RPBE": -3.0, "ωB97M-V on a cluster": 0.7}, "spread_in_decades": 1.3}, {"celsius": 1000, "log10_per_second": {"r²SCAN+rVV10": 0.9, "CCSD(T) on a cluster": 0.5, "HSE06-D3(BJ)": 1.6, "rev-vdW-DF2": 0.8, "RPBE": -2.4, "ωB97M-V on a cluster": 0.7}, "spread_in_decades": 1.1}]}, {"of": "From the adsorbed complex over the saddle. The molecule can desorb instead, so this doesn't rank gases by how readily they react.", "rates": [{"celsius": 400, "log10_per_second": {"r²SCAN+rVV10": 9.2, "CCSD(T) on a cluster": 8.3, "HSE06-D3(BJ)": 9.0, "rev-vdW-DF2": 8.8, "RPBE": null, "ωB97M-V on a cluster": 8.1}, "spread_in_decades": 1.1}, {"celsius": 600, "log10_per_second": {"r²SCAN+rVV10": 9.8, "CCSD(T) on a cluster": 9.2, "HSE06-D3(BJ)": 9.7, "rev-vdW-DF2": 9.5, "RPBE": null, "ωB97M-V on a cluster": 9.0}, "spread_in_decades": 0.8}, {"celsius": 800, "log10_per_second": {"r²SCAN+rVV10": 10.2, "CCSD(T) on a cluster": 9.7, "HSE06-D3(BJ)": 10.1, "rev-vdW-DF2": 10.0, "RPBE": null, "ωB97M-V on a cluster": 9.6}, "spread_in_decades": 0.6}, {"celsius": 1000, "log10_per_second": {"r²SCAN+rVV10": 10.5, "CCSD(T) on a cluster": 10.1, "HSE06-D3(BJ)": 10.4, "rev-vdW-DF2": 10.3, "RPBE": null, "ωB97M-V on a cluster": 10.0}, "spread_in_decades": 0.5}]}, {"of": "Backwards from the path's end over the saddle.", "rates": [{"celsius": 400, "log10_per_second": {"r²SCAN+rVV10": -4.2, "CCSD(T) on a cluster": -5.5, "HSE06-D3(BJ)": -4.2, "rev-vdW-DF2": -3.0, "RPBE": -2.6, "ωB97M-V on a cluster": -5.0}, "spread_in_decades": 2.5}, {"celsius": 600, "log10_per_second": {"r²SCAN+rVV10": -0.3, "CCSD(T) on a cluster": -1.3, "HSE06-D3(BJ)": -0.3, "rev-vdW-DF2": 0.6, "RPBE": 0.9, "ωB97M-V on a cluster": -0.9}, "spread_in_decades": 1.9}, {"celsius": 800, "log10_per_second": {"r²SCAN+rVV10": 2.1, "CCSD(T) on a cluster": 1.3, "HSE06-D3(BJ)": 2.1, "rev-vdW-DF2": 2.9, "RPBE": 3.1, "ωB97M-V on a cluster": 1.6}, "spread_in_decades": 1.6}, {"celsius": 1000, "log10_per_second": {"r²SCAN+rVV10": 3.8, "CCSD(T) on a cluster": 3.1, "HSE06-D3(BJ)": 3.8, "rev-vdW-DF2": 4.4, "RPBE": 4.6, "ωB97M-V on a cluster": 3.4}, "spread_in_decades": 1.3}]}]}, "notes": ["HSE06-D3(BJ)'s exact exchange is on VASP's coarser grid (PRECFOCK = Fast). "], "states": {"about": "All of these are r²SCAN+rVV10's, unless a key names another method. An atom's number is its place in the cell, and a bonded neighbour is any atom within about 1.3 times the sum of the covalent radii, which at a saddle can be a mere contact. Energies count from the surface before the step, with any arriving gas far away. An imaginary wavenumber is from DFT's curvature along a direction that the optimiser's model gave, so its size is roughly a lower limit. Stiff vibrations are the harmonic ones above 1300 cm⁻¹, of the atoms around the reacting bonds alone. A slab's gap and edges are those of the whole thin slab at its k-points, surface states and underside included, so they aren't the material's own. Those points omit Γ, so they can overstate even the slab's gap, and serve only to compare states. Where a molecule has no bound empty level, its LUMO is a state of its box. The dipole is the whole cell's, and is positive where its positive end is on top. Bader's charges are left out where their basins were doubtful, and on a slab with covalent bonds between like atoms, where their signs can mislead. Hirshfeld's are on another scale, and are usually several times smaller. ", "in_order": [{"state": "the surface before the step", "is": "a minimum", "stiff_vibrations_per_cm": [2134, 2159], "bonded_neighbours_Å": {"Si2": "Si5 2.28, Si4 2.37, Si14 2.41", "Si5": "Si2 2.28, Si17 2.32, Si3 2.34"}, "hirshfeld_charges_e": {"Si2": -0.07, "Si5": 0.1}, "gap_eV": {"r²SCAN+rVV10": 0.99, "HSE06-D3(BJ)": 1.4}, "band_edges_from_the_vacuum_eV": {"r²SCAN+rVV10": {"highest_filled": -5.14, "lowest_empty": -4.16}, "HSE06-D3(BJ)": {"highest_filled": -5.35, "lowest_empty": -3.95}}, "dipole_e_Å": -0.07}, {"state": "the arriving gas", "is": "a molecule of Si₃H₈", "lengths_Å": {"Si84–H85": 1.48}, "stiff_vibrations_per_cm": [2190, 2198, 2204, 2209, 2217, 2219, 2221, 2222], "bonded_neighbours_Å": {"Si84": "H85 1.48, H86 1.48, H87 1.48, Si83 2.33", "H85": "Si84 1.48"}, "hirshfeld_charges_e": {"Si84": 0.21, "H85": -0.07}, "homo_lumo_gap_eV": {"r²SCAN+rVV10": 6.36, "HSE06-D3(BJ)": 6.9}}, {"state": "the adsorbed complex", "is": "a minimum off the path, the lowest that was found with the gas whole, which may lie at another site", "energy_eV": -0.64, "lengths_Å": {"Si84–H85": 1.48, "H93–Si5": 1.83, "Si83–Si5": 3.08}, "bonded_neighbours_Å": {"Si5": "H93 1.83, Si2 2.32, Si17 2.35, Si3 2.35", "Si83": "H92 1.49, H93 1.56, Si84 2.34, Si88 2.35", "Si84": "H85 1.48, H87 1.48, H86 1.49, Si83 2.34", "H85": "Si84 1.48", "H93": "Si83 1.56, Si5 1.83"}, "hirshfeld_charges_e": {"Si5": 0.1, "Si83": 0.18, "Si84": 0.21, "H85": -0.06, "H93": -0.06}, "gap_eV": {"r²SCAN+rVV10": 1.31, "HSE06-D3(BJ)": 1.75}, "dipole_e_Å": 0.26, "other_bonds_since_the_reactants": "Si5–H93 formed"}, {"state": "the path's start", "is": "a minimum", "energy_eV": -0.54, "lengths_Å": {"Si84–Si2": 3.63, "H85–Si5": 1.8, "Si84–H85": 1.56}}, {"state": "the saddle", "is": "a saddle", "energy_eV": -0.24, "lengths_Å": {"Si84–Si2": 2.81, "H85–Si5": 1.58, "Si84–H85": 1.78}, "angles_deg": {"H85–Si84–Si2": 79, "Si84–H85–Si5": 110}, "bonded_neighbours_Å": {"Si2": "Si5 2.32, Si4 2.36, Si14 2.37, Si84 2.81", "Si5": "H85 1.58, Si2 2.32, Si17 2.34, Si3 2.35, Si84 2.75", "Si84": "H86 1.48, H87 1.51, H85 1.78, Si83 2.34, Si5 2.75, Si2 2.81", "H85": "Si5 1.58, Si84 1.78"}, "hirshfeld_charges_e": {"Si2": -0.07, "Si5": 0.06, "Si84": 0.22, "H85": -0.04}, "gap_eV": {"r²SCAN+rVV10": 1.49, "HSE06-D3(BJ)": 1.91}, "dipole_e_Å": 0.11}, {"state": "the path's end", "is": "a minimum", "energy_eV": -2.52, "lengths_Å": {"Si84–Si2": 2.36, "H85–Si5": 1.49, "Si84–H85": 3.84}, "bonded_neighbours_Å": {"Si2": "Si5 2.35, Si4 2.35, Si14 2.36, Si84 2.36", "Si5": "H85 1.49, Si3 2.34, Si2 2.35, Si17 2.35", "Si84": "H86 1.49, H87 1.49, Si83 2.34, Si2 2.36", "H85": "Si5 1.49"}, "hirshfeld_charges_e": {"Si2": 0.01, "Si5": 0.06, "Si84": 0.13, "H85": -0.07}, "gap_eV": {"r²SCAN+rVV10": 2.06, "HSE06-D3(BJ)": 2.49}, "dipole_e_Å": -0.06}]}, "structures": {"about": "Positions in Å of the reacting groups and the atoms that hold them, with the vacuum along +z. The slab is periodic in its plane, so two bonded atoms may be printed a cell apart. The minima and saddles are r²SCAN+rVV10's.", "the path's start": "Si2 3.77 1.14 15.18; Si3 7.68 1.34 14.80; Si4 1.98 2.66 14.85; Si5 5.61 2.43 14.60; Si14 3.86 0.06 13.05; Si17 5.75 4.11 12.96; Si83 6.14 1.39 18.47; Si84 5.48 3.39 17.45; H85 5.94 3.54 15.97; H86 4.02 3.61 17.40; H87 6.16 4.58 18.04; Si88 8.45 1.19 18.82; H89 8.85 -0.21 18.56; H90 9.21 2.09 17.92; H91 8.77 1.54 20.22; H92 5.45 1.49 19.79; H93 5.58 0.24 17.73", "the saddle": "Si2 3.82 1.25 15.08; Si3 7.67 1.36 14.81; Si4 1.96 2.69 14.85; Si5 5.67 2.58 14.64; Si14 3.84 0.01 13.05; Si17 5.77 4.15 12.91; Si83 5.74 0.58 18.50; Si84 5.02 2.46 17.31; H85 5.70 3.42 15.98; H86 3.64 2.97 17.50; H87 5.87 3.52 17.96; Si88 8.08 0.54 18.75; H89 8.65 -0.67 18.09; H90 8.68 1.75 18.14; H91 8.42 0.51 20.19; H92 5.14 0.84 19.85; H93 5.19 -0.69 17.97", "the path's end": "Si2 3.85 1.35 14.92; Si3 7.68 1.37 14.87; Si4 1.93 2.71 14.85; Si5 5.76 2.70 14.87; Si14 3.84 -0.02 13.00; Si17 5.77 4.08 12.97; Si83 4.46 -1.24 18.31; Si84 3.58 0.59 17.14; H85 5.76 3.57 16.09; H86 2.11 0.53 17.37; H87 4.06 1.78 17.91; Si88 6.74 -1.11 18.82; H89 7.61 -1.70 17.77; H90 7.12 0.32 19.01; H91 7.00 -1.83 20.09; H92 3.74 -1.13 19.62; H93 4.10 -2.55 17.72"}, "run_times": ["relaxations with the learned potential PET-MAD and D3(BJ) (82 atoms): 22 s on 8 vCPUs (AMD EPYC).", "search for the step's paths with the learned potential PET-MAD and D3(BJ) (93 atoms): 2,779 s on 16 vCPUs (AMD EPYC).", "search for the lowest product with the learned potential PET-MAD and D3(BJ) (93 atoms): 193 s on 16 vCPUs (Intel Xeon).", "single points of a molecule or a capped cluster in HSE06-D3(BJ), ωB97M-V, r²SCAN+rVV10, in a triple-zeta basis, in PySCF, 5 runs (11 to 29 atoms): 36 to 386 s each on 8 vCPUs (AMD EPYC, Intel Xeon).", "CCSD(T) of a molecule or a capped cluster in a triple-zeta basis, with MP2 in a quadruple-zeta one, in PySCF, 2 runs (11 to 18 atoms): 37 to 439 s each on 8 vCPUs (AMD EPYC).", "CCSD(T) of a molecule or a capped cluster in a triple-zeta basis, with MP2 in a quadruple-zeta one, in PySCF, 3 runs (29 atoms): 1,558 to 2,318 s each on 16 vCPUs (AMD EPYC)."]}